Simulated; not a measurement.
{"formula": "YZnSn2", "space_group": "P4/nmm", "property": "phonon-limited electrical resistivity", "method": {"name": "An attempt at harmonic phonons and their coupling to the electrons by linear response in r²SCAN, without spin–orbit coupling", "program": "dft", "known_error": "In our tests, several metals that have been made had an imaginary phonon in PBEsol, and of the 48 that didn't, three had one in r²SCAN."}, "notes": ["The remaining notes are on the crystal's structure and ground state.", "r²SCAN puts grey tin, the reference for Sn, about 0.1 eV per atom too far below white tin, the metal (against the real difference in Mehl et al., arXiv:2010.07168). So a metal's formation energy can be about 0.1 eV too high for each Sn atom, as our fit to measured intermetallics also finds, with a wide scatter. That changes its energy above the hull only where elemental Sn is a competing phase."], "structure": {"origin_choice": 2, "cell": {"a": 4.334, "c": 9.9}, "sites": [["Y", "2c", 0.25, 0.25, 0.2497], ["Zn", "2a", 0.75, 0.25, 0], ["Sn", "2b", 0.75, 0.25, 0.5], ["Sn", "2c", 0.25, 0.25, 0.8224]], "relaxed_in": "r²SCAN", "starting_structure": "a calculated one from the Materials Project"}, "values": {"resistivity_300K_microohm_cm": null}, "ground_state": {"method": "r²SCAN", "program": "dft", "energy_above_hull_meV_per_atom": 32, "magnetic_order": "none"}, "notes_on_the_results": {"notes": ["No value is given. In r²SCAN it has an imaginary harmonic phonon, of 1.3i meV at q = (0.33, 0.33, 0) in the reciprocal axes of the cell that is given, which is small enough to be an error of the meshes or the functional. In that phonon, Sn has 53% of the atoms' mean square displacement and Zn 45%. That displacement is 61% along c and 39% in the plane of a and b. Of the mean square motion between Sn and its nearest neighbours (Y, Sn and Zn), 2% is along the bonds and the rest across them. There were 4 runs, in which the phonons' mesh, the k-points and the Fermi surface's mesh stood for supercells of the following widths. At 12, 37 and 98 Å, some phonons came out imaginary between the calculated wavevectors. At 16, 32 and 95 Å, the same happened. At 17, 35 and 104 Å, the same happened. At 20, 40 and 119 Å, a calculated phonon was imaginary, at 1.3i meV. No larger mesh was tried, by our limits on a calculation's memory and time."]}, "run_times": {"this_property": ["r²SCAN single point, 2 runs (8 atoms): 6 s (64 k-points) and 15 s (486 k-points) on 4 vCPUs (AMD EPYC).", "r²SCAN relaxation (8 atoms, 196 k-points, 2 steps): 12 s on 4 vCPUs (AMD EPYC).", "r²SCAN DFPT electron–phonon coupling with its ground state, Boltzmann resistivity and Eliashberg equations, completed despite an imaginary phonon, 4 runs (8 atoms): from 13 min (128 k-points, 16-point q-mesh, 3,456-point fine k- and q-mesh) to 23 min (216 k-points, 8-point q-mesh, 4,096-point fine k- and q-mesh) on 60 vCPUs (Intel Xeon), summing to 72 min.", "Together these used 72 vCPU-hours."]}}